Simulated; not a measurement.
{"formula": "Pa2ICl8", "space_group": "C2/m", "property": "band gap", "method": {"name": "HSE06, without phonons or spin–orbit coupling", "program": "dft", "known_error": "We have no test on such magnets, and in our tests on four magnetic dioxides of actinides HSE06 missed the measured gap by 0.3 eV on average."}, "notes": ["The least direct gap is taken within one spin.", "HSE06 with spin–orbit coupling isn't set up here for magnets.", "Spin–orbit coupling, which is left out, splits a partly filled f shell, and may change this gap markedly.", "Coordinates of k are in the reciprocal axes of the conventional cell.", "The remaining notes are on the crystal's structure and ground state.", "Few compounds of Pa have been made, so a missing competing phase is likelier than usual.", "A partly filled 5f shell has several states in r²SCAN, and a calculation can end in one that is up to 0.1 eV per atom above the lowest, with another gap and another ranking of the magnetic orders.", "r²SCAN puts the filled 5f levels of protactinium too high and the empty ones too low, so the real gap may be much wider than r²SCAN's, as it was by 1.5 to 2 eV in our tests of three dioxides.", "r²SCAN+rVV10 can choose the wrong magnetic order, or give one to a crystal that really has none."], "caution": "The crystal's structure or ground state is in some doubt; see the notes after the results.", "structure": {"cell": {"a": 7.428, "b": 11.282, "c": 9.377, "beta": 100.5}, "sites": [["Pa", "4i", 0.1395, 0, 0.7088], ["I", "2a", 0, 0, 0], ["Cl", "4i", 0.2145, 0, 0.4397], ["Cl", "4i", 0.4732, 0, 0.8127], ["Cl", "8j", 0.1266, 0.222, 0.7029]], "relaxed_in": "r²SCAN+rVV10", "starting_structure": "a calculated one from the Alexandria database"}, "values": {"band_gap_eV": 0.84, "gap_type": "indirect, but nearly direct", "valence_top_at": "zone-boundary point k = (0, 0, 0.5)", "conduction_bottom_at": "zone-boundary point k = (0.5, 0.5, −0.5)", "least_direct_gap_eV": 0.86, "least_direct_gap_at": "zone-boundary point k = (0.5, 0.5, −0.5)", "band_gap_with_spin_orbit_eV": null, "sizes_of_the_largest_moments_within_atomic_spheres_μB": {"Pa": 0.42}}, "ground_state": {"method": "r²SCAN+rVV10", "program": "dft", "energy_above_hull_meV_per_atom": 96, "band_gap_eV": 0.43, "band_gap_with_spin_orbit_eV": 0.0, "magnetic_order": "ferromagnetic", "kind_of_order_is_decided_in_this_method": false}, "notes_on_the_results": {"notes": ["Both edges belong to the majority spin.", "The remaining notes are on the crystal's structure and ground state.", "The ground state's moments on protactinium are the spins alone, without the orbital moments that spin–orbit coupling brings. The real moments on protactinium, and their order, may be quite different, or they may vanish.", "The magnetic order is undecided, since the lowest states are too close to rank with confidence."]}, "run_times": {"this_property": ["HSE06 single point with band energies (11 atoms, 18 k-points, bands at 5 k-points, spin-polarised): 1.7 min on 16 vCPUs (AMD EPYC).", "PBEsol+U single point (11 atoms, 8 k-points, spin-polarised): 18 s on 4 vCPUs (Intel Xeon).", "HSE06 single point (11 atoms, 18 k-points, spin-polarised): 1.8 min on 16 vCPUs (Intel Xeon).", "Together these used 56 vCPU-minutes."]}}